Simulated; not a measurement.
{"formula": "Pb3Cd2O8", "space_group": "C2/m", "property": "effective masses", "method": {"name": "r²SCAN without spin–orbit coupling or phonons, as the bare bands' conductivity masses, averaged over each edge's carriers at 300 K", "program": "The DFT code and BoltzTraP2 26.3.1"}, "notes": ["A carrier's mass is the harmonic mean over directions.", "The distance to the next band is the least at one k-point, among the states within 0.1 eV of the edge.", "Spin–orbit coupling on its heavy atoms can change the masses markedly.", "The remaining notes are on the crystal's structure and ground state.", "The gap of an oxide of Zn, Cd, In or tetravalent Sn in r²SCAN is often half the real one."], "caution": "Some of these results are doubtful; see the notes after them.", "structure": {"cell": {"a": 10.837, "b": 6.551, "c": 5.681, "beta": 103.67}, "sites": [["Pb", "2a", 0, 0, 0], ["Pb", "4h", 0, 0.2567, 0.5], ["Cd", "4i", 0.294, 0, 0.9028], ["O", "4i", 0.1039, 0, 0.3781], ["O", "4i", 0.3945, 0, 0.6101], ["O", "8j", 0.1202, 0.2234, 0.8719]], "relaxed_in": "r²SCAN", "starting_structure": "a calculated one from the Alexandria database"}, "values": {"electron_mass_mₑ": 0.2, "electron_masses_by_direction_mₑ": {"at 5° from c": 0.19, "across that direction": 0.2}, "electron_density_of_states_mass_mₑ": 0.19, "effective_density_of_conduction_states_at_300_K_per_cm3": 2.1e+18, "conduction_bottom_at": "Γ", "distance_to_the_next_conduction_band_eV": 3.33, "hole_mass_mₑ": 2.2, "hole_masses_by_direction_mₑ": {"along b": 1.1, "at 5° from a": 2.7, "at 5° from the normal to the ab plane": 46}, "hole_density_of_states_mass_mₑ": 4.2, "effective_density_of_valence_states_at_300_K_per_cm3": 2.2e+20, "valence_top_at": "Γ", "distance_to_the_next_valence_band_eV": 0.19}, "ground_state": {"method": "r²SCAN", "program": "dft", "energy_above_hull_meV_per_atom": 48, "magnetic_order": "none"}, "notes_on_the_results": {"notes": ["The gap of these bands, 0.54 eV, is well under HSE06's with spin–orbit coupling, 1.48, so a light band's mass is probably too light."], "on_the_method": {"known_error": "These bands' gap is far from HSE06's, which our tests don't cover, and a light band's mass can then be off by a factor of two or more."}}, "run_times": {"this_property": ["r²SCAN single point with band energies, 5 runs (13 atoms, 135 k-points): from 7 s (bands at 84 k-points) to 18 s (bands at 320 k-points) on 16 vCPUs, summing to 69 s.", "BoltzTraP2, band interpolation and Boltzmann transport (13 atoms, 7 bands, 597 irreducible k-points): 10 s on 4 vCPUs (Intel Xeon).", "Together these used 19 vCPU-minutes."]}}